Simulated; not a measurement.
{"formula": "Ba2Pd6InSn", "space_group": "C2/m", "property": "electric field gradients and quadrupole couplings", "method": {"name": "r²SCAN", "program": "our DFT code", "known_error": "In our tests on 74 crystals, 83 quadrupole couplings of various elements lay typically 10% from the measured ones, and within 25% four times in five, though small ones can be far off."}, "notes": ["The gradients are for atoms at rest. Vzz is the tensor's principal value of largest size. A coupling is the size of eQVzz/h, for the isotope's tabulated quadrupole moment Q (Stone, IAEA, INDC(NDS)-0833, 2021). A site's number counts its element's sites in the structure's order.", "Spin–orbit coupling is left out, which can move the gradients at and beside In and Sn. In our tests it moved some heavy elements' by next to nothing, and Bi's in Bi₂Se₃ by over half."], "caution": "Some of these results are doubtful; see the notes after them.", "structure": {"cell": {"a": 12.867, "b": 5.726, "c": 8.879, "beta": 132.92}, "sites": [["Ba", "4i", 0.2518, 0, 0.7977], ["Pd", "4i", 0.2494, 0, 0.3967], ["Pd", "8j", 0.0245, 0.2455, 0.2792], ["In", "2a", 0, 0, 0], ["Sn", "2d", 0, 0.5, 0.5]], "relaxed_in": "r²SCAN", "starting_structure": "a calculated one from the Alexandria database"}, "values": {"sites": {"Ba": {"Vzz_1e21_V_per_m2": 1.72, "asymmetry": 0.19, "isotope": "137Ba", "quadrupole_coupling_size_MHz": 9.82, "highest_NQR_line_MHz": 4.94}, "Pd1": {"Vzz_1e21_V_per_m2": -7.94, "asymmetry": 0.37, "isotope": "105Pd", "quadrupole_coupling_size_MHz": 127, "highest_NQR_line_MHz": 37.1}, "Pd2": {"Vzz_1e21_V_per_m2": -9.86, "asymmetry": 0.26, "isotope": "105Pd", "quadrupole_coupling_size_MHz": 157, "highest_NQR_line_MHz": 46.6}, "In": {"Vzz_1e21_V_per_m2": -24.4, "asymmetry": 0.07, "Vzz_axis": "at 35° to its shortest bond (to Pd)", "isotope": "115In", "quadrupole_coupling_size_MHz": 456, "highest_NQR_line_MHz": 76.0}, "Sn": {"Vzz_1e21_V_per_m2": -19.7, "asymmetry": 0.06}}}, "ground_state": {"method": "r²SCAN", "program": "our DFT code", "energy_above_hull_meV_per_atom": 54, "magnetic_order": "none"}, "notes_on_the_results": {"notes": ["By Löwdin's projections, In's p orbital along the axis of Vzz holds 0.94 electrons, and the two across it 0.62 each on average. These counts move charge from anions to cations, so they compare only between sites with like neighbours, and to about 0.03 electron. In our tests such counts followed large changes of a gradient, but not always those of about 10%.", "The gradient at Pd1 and Pd2 is what is left of large parts that cancel. In our repeats of gradients over 0.3 × 10²¹ V/m² that passed our other checks, our DFT code's and VASP's sizes differed by over a quarter at 3 of 36 sites of Pd and 12 of 55 of Pt.", "At Ba, Pd1, Pd2 and Sn, a coarser mesh of k-points may change the gradient by up to a quarter, or by 0.04 × 10²¹ V/m² where it is small."]}, "run_times": {"this_property": ["Our DFT code, r²SCAN single point with electric field gradients, 2 runs (10 atoms): 31 s (864 k-points) and 44 s (1,792 k-points) on 16 vCPUs (AMD EPYC).", "Our DFT code, r²SCAN single point (10 atoms, 360 k-points): 24 s on 16 vCPUs (AMD EPYC).", "Together these used 26 vCPU-minutes."]}}